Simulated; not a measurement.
{"formula": "CaCuMg6O8", "space_group": "P4/mmm", "property": "relaxed structure and formation energy", "method": {"name": "r²SCAN", "program": "dft", "known_error": "On oxides and halides in our tests, it missed measured formation enthalpies by 0.07 eV per atom and volumes by 1% on average. Its competing phases and elements may have used any of our builds. Put on one zero, their energies agreed within 0.13 meV per atom in nine of ten, but about one magnetic run in fifty ended in another state."}, "notes": ["A learned potential took the relaxation's first steps, and DFT finished it. No distortion of lower symmetry was looked for, except any that an order of spins or orbitals brings, so the crystal may be unstable against one.", "The hull is built from a list of measured and predicted phases of these elements, in the same method. Most of those were relaxed by a learned potential and then loosely by DFT, which in a few left the potential's cell as it was.", "In our tests the cohesive energies of 22 transition metals missed by 0.4 eV per atom on average, and a compound carries its elements' errors in proportion.", "The states at the Fermi level are averaged over about 0.1 eV.", "A label such as Mg1 counts that element's sites, in the structure's order.", "The formation energy is relative to fcc Ca, fcc Cu, hcp Mg and O₂ molecules.", "Without a U, r²SCAN can turn an insulating oxide or halide with moments into a metal.", "r²SCAN can give a metal moments that are too large, or that the real one lacks, and can choose the wrong order."], "caution": "Some of these results are doubtful; see the notes after them.", "structure": {"cell": {"a": 4.324, "c": 8.505}, "sites": [["Ca", "1a", 0, 0, 0], ["Cu", "1c", 0.5, 0.5, 0], ["Mg", "1b", 0, 0, 0.5], ["Mg", "1d", 0.5, 0.5, 0.5], ["Mg", "4i", 0, 0.5, 0.2537], ["O", "2e", 0, 0.5, 0.5], ["O", "2f", 0, 0.5, 0], ["O", "2g", 0, 0, 0.2647], ["O", "2h", 0.5, 0.5, 0.2498]], "relaxed_in": "r²SCAN", "before_relaxation": {"source": "a calculated one from the Materials Project", "space_group": "P4/mmm", "cell": {"a": 4.359, "c": 8.659}, "sites": [["Ca", "1a", 0, 0, 0], ["Cu", "1c", 0.5, 0.5, 0], ["Mg", "1b", 0, 0, 0.5], ["Mg", "1d", 0.5, 0.5, 0.5], ["Mg", "4i", 0, 0.5, 0.2549], ["O", "2e", 0, 0.5, 0.5], ["O", "2f", 0, 0.5, 0], ["O", "2g", 0, 0, 0.2643], ["O", "2h", 0.5, 0.5, 0.2529]]}}, "values": {"formation_energy_eV_per_atom": -2.633, "energy_above_hull_meV_per_atom": 100, "cohesive_energy_eV_per_atom": 5.07, "band_gap_eV": 0.0, "states_at_fermi_level_per_eV_per_atom": 0.06, "unenhanced_sommerfeld_coefficient_mJ_per_K2_per_mol_of_atoms": 0.15, "density_g_per_cm3": 3.94, "volume_Å3_per_atom": 9.94, "magnetic_order": "ferromagnetic", "kind_of_order_is_decided_in_this_method": false, "net_moment_μB_per_formula_unit": 1.0, "dimensions_of_bonding": 3, "is_polar": false, "nearest_neighbours_Å": {"Mg–O": 2.0, "Cu–O": 2.12, "Ca–O": 2.16}, "neighbours": {"Ca": "6 O (4 at 2.16 and 2 at 2.25 Å) [CaO₆ octahedron]", "Cu": "6 O (2 at 2.12 and 4 at 2.16 Å) [CuO₆ octahedron]", "Mg1": "6 O (2 at 2.00 and 4 at 2.16 Å) [MgO₆ octahedron]", "Mg2 and Mg3": "6 O at 2.10 to 2.16 Å [MgO₆ octahedron]", "O1": "6 Mg (2 at 2.10 and 4 at 2.16 Å)", "O2": "2 Mg at 2.16 Å, 2 Ca at 2.16 Å and 2 Cu at 2.16 Å", "O3": "5 Mg (1 at 2.00 and 4 at 2.16 Å) and 1 Ca at 2.25 Å", "O4": "1 Cu at 2.12 Å and 5 Mg (1 at 2.13 and 4 at 2.16 Å)"}, "shortest_distances_of_other_pairs_Å": {"Mg–Mg": 3.01, "Ca–Mg": 3.05, "Cu–Mg": 3.05, "Ca–Cu": 3.06}, "lowest_mixture_of_other_formulas": [{"formula": "MgO", "space_group": "Fm-3m", "share_of_atoms": 0.75, "formation_energy_eV_per_atom": -2.973, "structure_is_from": "the Materials Project"}, {"formula": "Ca2CuO3", "space_group": "Immm", "share_of_atoms": 0.15, "formation_energy_eV_per_atom": -2.418, "structure_is_from": "the Materials Project"}, {"formula": "CaCu3O4", "space_group": "Pm-3n", "share_of_atoms": 0.1, "formation_energy_eV_per_atom": -1.402, "structure_is_from": "the Materials Project"}], "energy_above_that_mixture_meV_per_atom": 100}, "notes_on_the_results": {"notes": ["Through its 6 O, Ca shares edges with 4 Cu and 8 Mg, and corners with 4 Ca (Ca–O–Ca 180°) and 2 Mg. Through its 6 O, Cu shares edges with 4 Ca and 8 Mg, and corners with 4 Cu (Cu–O–Cu 180°) and 2 Mg. Through its 6 O, Mg1 shares edges with 12 Mg, and corners with 2 Ca and 4 Mg (Mg–O–Mg 180°). Through its 6 O, Mg2 shares edges with 12 Mg, and corners with 2 Cu and 4 Mg (Mg–O–Mg 180°). Through its 6 O, Mg3 shares edges with 2 Ca, 2 Cu and 8 Mg, and corners with 6 Mg (Mg–O–Mg 175 to 180°).", "Another structure of this formula, one from the Materials Project in space group P4/mmm too, lies 3 meV per atom below the crystal, which counts as a tie, and has nearly the same volume.", "The magnetic order is undecided, since the lowest states are too close to rank with confidence.", "The Cu ions lie on a symmetry axis and, by a rough count from the net moment, may have their d level partly filled, and no run started from a Jahn–Teller distortion that alternates from ion to ion. So r²SCAN could have missed a gap that needs such a distortion, or an order of the orbitals or charges.", "Its Fermi level lies about 1.1 eV below a gap of about 1.9 eV, with 1 hole between them for every 16 atoms."]}, "run_times": {"relaxation_and_ground_state": ["The learned potential PET-MAD, first guess at the structure, which DFT may not use (16 atoms): 13 s on 4 vCPUs (AMD EPYC).", "r²SCAN single point, 6 runs (16 atoms): from 9 s (192 k-points, spin-polarised, light settings) to 20 s (256 k-points, spin-polarised, light settings) on 4 vCPUs (AMD EPYC), summing to 70 s.", "r²SCAN single point, 9 runs (spin-polarised): from 10 s (32 atoms, 100 k-points, light settings) to 39 s (32 atoms, 676 k-points) on 16 vCPUs (AMD EPYC), summing to 2.8 min.", "r²SCAN relaxation (16 atoms, 216 k-points, spin-polarised, 6 steps): 13 s on 16 vCPUs (AMD EPYC).", "r²SCAN single point with band energies, 2 runs (16 atoms, 1,352 k-points, spin-polarised): 23 s (bands at 15 k-points) and 33 s (bands at 148 k-points) on 16 vCPUs (AMD EPYC).", "Together these used 69 vCPU-minutes."]}}